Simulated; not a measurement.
{"material": "amorphous Si₄₇Y₄₅La₈ oxide", "family": "silicate, aluminate and oxynitride glasses", "design": {"Al": 0, "Mg": 0, "Sr": 0, "La": 8, "Y": 45, "Sc": 0, "Ta": 0, "Ti": 0, "nitrogen": 0}, "nominal_atomic_percent": {"Si": 17.18, "Y": 16.45, "La": 2.92, "O": 63.44}, "method": "A learned potential (a NEP fitted to r²SCAN) cooled 16 melts of about 402 atoms from 3760 K at 7 K/ps in LAMMPS. Anions were kept from pairing in the melts, and any percentage of N in the name is of the anions. The densities and neighbours are the potential's, at 300 K, over the 16 that stayed amorphous. The mean coordination counts the anions around a cation, which lie within 3.2 Å of La, 2.1 Å of Si and 3 Å of Y. The neighbours are counted in the same way. The rest are means over small cells, which the potential quenched faster. r²SCAN in the DFT code relaxed the atoms without spin, in a cell whose volume the potential had set, and HSE06 was run on the result. A gap lies between a cell's highest filled and lowest empty levels at Γ, so tail and defect states count. The formation energy is from the elements' crystals and O₂ and N₂ molecules, with no correction. The quench is many orders of magnitude faster than any real melt's, and the glass has no hydrogen or pores, so a deposited film may be denser or lighter. This composition may crystallise or unmix when it is really melted.", "check_against_measurements": {"summary": "This method's density was compared with 56 measurements on bulk silicate, aluminate and oxynitride glasses, of which 23 were new after the potential's last refit. It was 4% low on average and 11% low at worst, in the only glass with Ta, and a change between two glasses was off by 3.7% (root mean square). Only one glass had Ti, and every one with nitrogen also had Mg, Sr, Sc, Y or La. The number density is the same quantity over the known mean mass, so it has the same errors. No deposited film was compared, and nor was any gap, formation energy or coordination number.", "properties": {"density": {"bar": "met", "least_change_taken_as_resolved": "8%"}, "number density": {"bar": "met", "least_change_taken_as_resolved": "8%"}}}, "density_g_per_cm3": {"mean": 4.075, "standard_error": 0.012}, "atoms_per_nm3": {"mean": 72.863, "standard_error": 0.224}, "mean_coordination": {"mean": 5.493, "standard_error": 0.013}, "formation_energy_ev_per_atom": {"mean": -3.406, "standard_error": 0.006}, "r2scan_gap_ev": {"mean": 4.529, "standard_error": 0.065}, "hse06_gap_ev": {"mean": 5.63, "standard_error": 0.079}, "each_glass_density_g_per_cm3": [4.091, 4.155, 4.078, 4.103, 4.043, 4.097, 4.143, 4.047, 3.998, 4.075, 4.109, 3.973, 4.059, 4.116, 4.052, 4.06], "neighbours": {"La": {"O": {"number": 7.365, "distance_angstrom": 2.581}}, "Si": {"O": {"number": 4.005, "distance_angstrom": 1.638}}, "Y": {"O": {"number": 6.711, "distance_angstrom": 2.371}}}, "small_cells": {"asked": 6, "relaxed": 6, "with_hse06": 6, "whose_relaxation_ended_early": 0, "with_crystalline_order": 0}, "run_times": ["a learned potential's quench at 7 K/ps in LAMMPS, 4 melts to a run, 4 runs (402 atoms): 3,582 to 4,452 s each on 4 vCPUs (AMD EPYC).", "a learned potential's quench of 6 small cells in LAMMPS (82 atoms): 290 s on 4 vCPUs (AMD EPYC).", "r²SCAN relaxation, 6 runs (82 atoms): 23 to 101 s each on 16 vCPUs (AMD EPYC).", "r²SCAN single point, 6 runs (82 atoms): 8 to 12 s each on 16 vCPUs (AMD EPYC, Intel Xeon).", "HSE06 single point, 6 runs (82 atoms): 21 to 54 s each on 16 vCPUs (AMD EPYC, Intel Xeon)."]}